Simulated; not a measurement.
{"step": "a step that breaks Ga136–O153, Ga149–O152 and S267–H269 and forms Ga141–H269 and Ga149–S267, which the search gave in place of Ga• + H₂S → Ga–SH + H", "site": "a dangling bond on Ga, backed by three N", "place": "0.7 Å into the GaN from interface 1, the Ga face, (0001), of GaN under SiO₂", "stack": "SiO₂ on the polar faces of GaN", "model": "The clean cell has 266 atoms and is 11.5 × 11.5 Å in the plane. It repeats 12 Å of GaN and 13 Å of amorphous SiO₂, with no vacuum. In the plane the GaN has r²SCAN's lattice constant (a = 3.184 Å). The film is one small, fully bonded network of about 2.3 g/cm³, which stands in for the glass. Interface 1 has 12 Ga–O bonds to the film. Interface 2 has seven N–Si and four N–Ga bonds to the film, with four Ga atoms in the film beside it. Both faces' bonding was chosen by counting electrons, to fill every bond and to offset the crystal's polarisation. The cell has one threefold Ga atom and three threefold O atoms. The cell is one of 48 networks that were annealed by switching bonds under a model of springs, with six H atoms on chosen sorts of site. The learned potential PET-MAD relaxed the lowest, and r²SCAN chose among eight for a low energy, a clean gap, a small field in the channel and a usual density. The cell was aged until 47 anneals and pushes with PET-MAD proposed nothing that r²SCAN put 0.01 eV lower. r²SCAN then relaxed its atoms and its period. A real interface has many local structures, and this is only one.", "method": "Plane-wave PAW DFT in our DFT code, with waves that fade out about a cutoff of 510 eV and end at 561, the one k-point (¼, ¼, ¼) and 0.01 eV of Gaussian smearing. A model of springs sketched routes for this step, with its possible partners and the sides from which they meet. A learned potential followed those, and proposed 4 routes. The meta-GGA r²SCAN took a single point at each one's top, and relaxed the ends of each, with all atoms free in a fixed lattice. It ran a climbing-image nudged elastic band of five inner images on 2 of them, and the one with about the lowest top is given, with a preference for the named bonds and for low ends. The screened hybrid HSE06 then relaxed that route's ends and band again. The values in the double range-separated hybrid HISS and the long-range corrected hybrid LC-ωPBE are single points on HSE06's structures. The values in r²SCAN+rVV10 and the GGA RPBE are single points on r²SCAN's structures. The periodic images of each stage's fitted dipole are removed by this study's own model of layered dielectrics. Every functional's start, top and end were solved with a search for lower electronic states. This is one step at one site of one model, and another mechanism can be lower. The energies have no vibrations, tunnelling or temperature.", "known_errors": "Against 10 measured activation energies of H₂'s reaction with dangling bonds and of the H's loss, with zero-point terms, HSE06 was 0.35 eV off on average (16% of their size). That missed our marks, but beat predicting no change between like cases. The others' mean misses were: HISS 0.36 eV (17%), r²SCAN 0.39 eV (18%). At the Si and Ge of a channel, its barriers counted from H₂ in the gas were on average 0.33 eV too low (21%), and its energies to free an H atom 0.48 eV too high (18%). Some of the measured barriers count from H₂ dissolved in the oxide, which could move that first error by 0.1 eV (6%) either way. Those are all in Si, SiGe, SiC or SiO₂, and no other material's, passivant's or step's energy was checked. In 162 cases drawn at random, a wider search from another seed found a top over 0.1 eV lower in r²SCAN for 11, by up to 1.05 eV (65% of its barrier). In 124 cases, VASP's r²SCAN barrier on the same structures differed by 0.01 eV on average (0.9%). A site alone was relaxed once from the clean stack's structure, with no search for lower forms. ", "notes": ["The path was begun for the named step, so a more direct one between these ends can be much lower.", "In HSE06 and r²SCAN the H that is given off ends bonded to Ga141, and not as a free atom.", "In HSE06 and r²SCAN the top is that of the reactants' approach, and S267–H269 breaks between later images, so no rates are given.", "In HSE06 the path passes a well of at least 0.27 eV, so it is more than one step, and only one of its tops was climbed."], "conventions": "The reaction energy is the end's less the start's. Each is this route's own local minimum, with the reactants or the products side by side, and their lowest form can lie well under it. Atoms keep their numbers in the clean stack, but for added ones and the site's own H, which follow those, and z runs across the layers. Each near atom is given in one periodic image, so a bond may cross the cell's edge. An IAO charge is an atom's charge in our DFT code's intrinsic atomic orbitals.", "bonds_in_HSE06": {"broken": ["Ga136–O153", "Ga149–O152", "S267–H269"], "formed": ["Ga141–H269", "Ga149–S267"]}, "barrier_eV": {"HSE06": 0.53, "HISS": 0.57, "LC-ωPBE": 0.61, "r²SCAN": 0.58, "r²SCAN+rVV10": 0.58, "RPBE": 0.55}, "reverse_barrier_eV": {"HSE06": 1.67, "HISS": 1.88, "LC-ωPBE": 1.96, "r²SCAN": 1.72, "r²SCAN+rVV10": 1.7, "RPBE": 1.58}, "reaction_energy_eV": {"HSE06": -1.13, "HISS": -1.31, "LC-ωPBE": -1.35, "r²SCAN": -1.14, "r²SCAN+rVV10": -1.12, "RPBE": -1.03}, "eV over the neutral dangling bond alone and H₂S in the gas": {"start": {"HSE06": 0.98, "HISS": 0.86, "LC-ωPBE": 0.88, "r²SCAN": 0.61, "r²SCAN+rVV10": 0.23, "RPBE": 1.64}, "top": {"HSE06": 1.51, "HISS": 1.42, "LC-ωPBE": 1.48, "r²SCAN": 1.19, "r²SCAN+rVV10": 0.8, "RPBE": 2.19}, "end": {"HSE06": -0.16, "HISS": -0.45, "LC-ωPBE": -0.47, "r²SCAN": -0.53, "r²SCAN+rVV10": -0.9, "RPBE": 0.61}}, "agreement_of_the_functionals": {"spread_of_the_barrier": "0.08 eV, or 15% of HSE06's barrier", "all_give_the_reaction_energy_one_sign": true}, "paths": {"HSE06": {"distance_along_it_angstrom": [0.0, 3.11, 5.24, 7.15, 7.95, 9.81, 11.53], "uncorrected_energy_eV": [0.0, 0.53, -0.09, -0.88, -1.06, -0.79, -1.14], "lengths_angstrom": {"Ga136–O153": [2.14, 2.08, 2.09, 2.13, 2.15, 2.31, 2.92], "Ga141–S267": [4.43, 3.66, 3.3, 3.37, 3.54, 4.02, 3.81], "Ga141–H269": [5.03, 3.22, 2.16, 2.1, 2.41, 1.53, 1.53], "Ga149–O152": [2.11, 2.12, 2.5, 3.19, 3.26, 3.25, 3.22], "Ga149–S267": [4.74, 3.66, 2.62, 2.34, 2.33, 2.33, 2.36], "S267–H269": [1.33, 1.33, 1.39, 1.44, 1.38, 3.42, 3.12]}}, "r²SCAN": {"distance_along_it_angstrom": [0.0, 3.22, 6.7, 7.21, 8.07, 9.67, 12.58], "uncorrected_energy_eV": [0.0, 0.58, -0.62, -0.67, -0.72, -1.06, -1.14], "lengths_angstrom": {"Ga136–O153": [2.15, 2.08, 2.14, 2.12, 2.13, 2.21, 2.89], "Ga141–S267": [4.41, 3.62, 3.25, 3.26, 3.36, 3.84, 3.83], "Ga141–H269": [5.01, 3.18, 1.69, 1.8, 1.74, 2.9, 1.53], "Ga149–O152": [2.1, 2.12, 3.22, 3.21, 3.27, 3.24, 3.23], "Ga149–S267": [4.73, 3.62, 2.33, 2.32, 2.28, 2.36, 2.35], "S267–H269": [1.34, 1.33, 1.77, 1.63, 1.89, 1.35, 3.16]}}}, "hydrogen's_vibrations_in_r²SCAN": {"moving_atoms_with_all_others_held": ["H269"], "harmonic_modes_per_cm": {"start": [447, 919, 2705], "top": [273, 958, 2762], "end": [640, 700, 2103]}, "note": "The top's unstable mode needs atoms that are held here, so it isn't among these, and the top's zero-point term keeps a mode too many.", "zero_point_energy_to_add_eV": {"barrier": {"H": -0.005, "D": -0.003}, "reverse_barrier": {"H": 0.034, "D": 0.024}, "reaction_energy": {"H": -0.039, "D": -0.028}}}, "electrons_in_HSE06": {"gap of GaN, eV": 3.21, "start": {"iao_charges": {"S267": -0.14, "H268": 0.12, "H269": 0.09, "Ga141": 0.61}, "hirshfeld_spins": {"Ga141": 0.52}, "localised orbitals over the valence edge of GaN": [{"eV": 0.93, "spin": "down", "filling": 1.0, "largest_shares": {"S267": 0.66}}, {"eV": 2.33, "spin": "up", "filling": 1.0, "largest_shares": {"Ga141": 0.49, "N125": 0.08, "N123": 0.08}}]}, "top": {"iao_charges": {"S267": -0.1, "H268": 0.1, "H269": 0.1, "Ga141": 0.59}, "hirshfeld_spins": {"Ga141": 0.5}, "localised orbitals over the valence edge of GaN": [{"eV": 0.79, "spin": "down", "filling": 1.0, "largest_shares": {"S267": 0.61, "H269": 0.09}}, {"eV": 2.46, "spin": "up", "filling": 1.0, "largest_shares": {"Ga141": 0.45, "S267": 0.08, "N125": 0.08, "N126": 0.07}}]}, "end": {"iao_charges": {"S267": 0.24, "H268": 0.16, "H269": -0.12, "Ga141": 0.66}, "hirshfeld_spins": {"S267": 0.71}, "localised orbitals over the valence edge of GaN": [{"eV": -0.15, "spin": "up", "filling": 1.0, "largest_shares": {"H269": 0.11, "N125": 0.07, "H156": 0.06, "S267": 0.06}}, {"eV": -0.09, "spin": "up", "filling": 1.0, "largest_shares": {"S267": 0.33, "O154": 0.1, "O260": 0.1}}, {"eV": 2.62, "spin": "down", "filling": 0.0, "largest_shares": {"S267": 0.62, "O260": 0.1}}]}}, "ends_in_HSE06": {"start": [{"atom": "S267", "bonds_angstrom": {"H269": 1.332, "H268": 1.335}, "bond_angles_degrees": [92.2]}, {"atom": "H268", "bonds_angstrom": {"S267": 1.335}}, {"atom": "H269", "bonds_angstrom": {"S267": 1.332}}, {"atom": "Ga141", "bonds_angstrom": {"N125": 1.958, "N123": 1.98, "N126": 2.005}, "bond_angles_degrees": [104.4, 105.0, 106.5]}], "end": [{"atom": "S267", "bonds_angstrom": {"H268": 1.348, "Ga149": 2.355}, "bond_angles_degrees": [91.0]}, {"atom": "H268", "bonds_angstrom": {"S267": 1.348}}, {"atom": "H269", "bonds_angstrom": {"Ga141": 1.531}}, {"atom": "Ga141", "bonds_angstrom": {"H269": 1.531, "N125": 1.946, "N123": 1.97, "N126": 1.996}, "bond_angles_degrees": [105.7, 106.6, 108.0, 109.3, 111.4, 115.7]}]}, "near_atoms_in_HSE06_angstrom": {"start": {"H269": [0.0, -0.69, 1.8], "S267": [-1.06, -0.68, 0.99], "H268": [-1.9, -0.81, 2.02], "O219": [1.49, 0.63, -0.1], "O259": [1.41, -2.0, 0.16], "Si178": [0.8, 2.11, -0.05], "Si197": [2.4, -0.7, 0.06], "O223": [0.01, 2.29, 1.34], "O154": [-0.11, 2.41, -1.33], "Ga141": [0.32, -0.32, -3.2], "Si198": [0.93, -3.37, 0.87], "O218": [-0.97, 0.99, 3.48], "O152": [-2.46, -1.32, -1.98], "O229": [3.3, -0.86, -1.26], "O260": [-3.61, -0.52, 0.15], "H156": [1.15, -3.5, -1.71], "Ga142": [-0.48, 2.7, -3.08], "O227": [1.0, -3.13, 2.45], "Si201": [-3.5, -1.82, -0.82], "N126": [0.8, 1.49, -3.93], "Ga149": [-2.71, 0.26, -3.35], "N123": [-1.36, -0.81, -4.14], "O258": [-0.1, -1.49, 4.21], "N125": [1.65, -1.57, -3.9], "Si199": [-0.52, 0.0, 4.69], "Ga143": [3.35, -1.05, -3.08], "Ga148": [-1.95, -2.5, -3.43], "Si200": [1.16, -2.45, 3.89], "Ga138": [1.14, -3.35, -3.23], "Si182": [-4.64, -0.4, 1.37], "O239": [-3.98, -0.89, 2.77], "O153": [-2.53, 4.47, -1.85], "Ga136": [-1.58, 5.71, -3.33]}, "top, those over 0.1 Å from the start": {"H269": [0.0, 0.0, 0.0], "S267": [-1.32, 0.14, 0.07], "H268": [-1.43, -1.17, 0.33], "O219": [1.74, 0.83, -0.08], "O259": [1.32, -1.8, 0.27], "Si178": [0.94, 2.26, -0.05], "Si197": [2.46, -0.62, 0.11], "O223": [0.09, 2.38, 1.31], "O154": [0.06, 2.51, -1.35], "Si198": [0.92, -3.24, 0.91], "O218": [-0.94, 0.89, 3.31], "O152": [-2.62, -1.44, -2.01], "O260": [-3.77, -0.52, 0.06], "Si201": [-3.65, -1.87, -0.83]}, "end, those over 0.1 Å from the start": {"H269": [0.21, -0.36, -1.72], "S267": [-2.47, 1.08, -1.04], "H268": [-1.45, 0.2, -0.92], "O219": [1.53, 0.7, -0.02], "O259": [1.17, -1.9, 0.3], "Si197": [2.31, -0.72, 0.12], "O223": [-0.18, 2.18, 1.23], "O218": [-1.07, 0.81, 3.31], "O152": [-1.99, -2.08, -1.6], "O229": [3.16, -0.96, -1.23], "O260": [-3.32, -0.81, 0.32], "H156": [1.17, -3.36, -1.75], "Ga142": [-0.47, 2.8, -3.17], "O227": [1.07, -3.31, 2.47], "Si201": [-3.3, -2.12, -0.69], "Ga149": [-2.7, 0.55, -3.33], "N123": [-1.42, -0.71, -4.02], "O258": [-0.15, -1.59, 4.09], "N125": [1.68, -1.48, -3.94], "Si199": [-0.61, -0.12, 4.56], "Ga138": [1.2, -3.25, -3.27], "Si182": [-4.48, -0.61, 1.44], "O239": [-3.93, -1.05, 2.89], "O153": [-2.77, 4.09, -1.72], "Ga136": [-1.43, 5.89, -3.59]}}, "other_routes_in_r²SCAN": ["Its top lies 0.53 eV under the given one's, and in it S267–H269 doesn't change as named and O152–H268 also forms."], "run_times": ["r²SCAN relaxation in our DFT code (266 atoms): 59 s on 16 vCPUs (AMD EPYC).", "r²SCAN single point with a search for lower states in our DFT code, 2 runs (265 to 266 atoms): 203 to 446 s each on 16 vCPUs (AMD EPYC, Intel Xeon).", "sketches of the reaction's routes from a model of springs: 5 s on 2 vCPUs (Intel Xeon).", "searches for saddles and their ends with a learned potential, and not DFT (268 atoms): 157 s on one shared H100.", "r²SCAN single point in our DFT code, 4 runs (268 atoms): 88 to 149 s each on 16 vCPUs (AMD EPYC).", "r²SCAN relaxation of a reaction's end in our DFT code, 11 runs (265 to 268 atoms): 223 to 1,766 s each on 16 vCPUs (AMD EPYC, AMD EPYC 9755, Intel Xeon).", "r²SCAN elastic band in our DFT code, 3 runs (268 atoms): 2,288 to 3,052 s each on 32 vCPUs (AMD EPYC).", "r²SCAN single point with a search for lower states in our DFT code, 3 runs (268 atoms): 15 to 17 s each on one H100.", "HSE06 relaxation in our DFT code (266 atoms): 371 s on 16 vCPUs (AMD EPYC).", "HSE06 single point with a search for lower states in our DFT code, 2 runs (265 to 266 atoms): 35 to 41 s each on one H200.", "HSE06 relaxation of a reaction's end in our DFT code, 2 runs (268 atoms): 23 to 27 s each on one H100.", "HSE06 elastic band in our DFT code (268 atoms): 397 s on one H100.", "HSE06 single point with a search for lower states in our DFT code, 3 runs (268 atoms): 44 to 57 s each on one H100.", "HSE06 relaxation of a reaction's end in our DFT code (265 atoms): 21 s on one H200.", "HISS single point with a search for lower states in our DFT code, 3 runs (268 atoms): 55 to 59 s each on one H100.", "HISS single point with a search for lower states in our DFT code, 2 runs (265 to 266 atoms): 59 to 93 s each on one H200.", "RPBE single point with a search for lower states in our DFT code, 3 runs (268 atoms): 15 to 18 s each on one H100.", "RPBE single point with a search for lower states in our DFT code, 2 runs (265 to 266 atoms): 166 to 206 s each on 16 vCPUs (AMD EPYC, Intel Xeon).", "r²SCAN+rVV10 single point with a search for lower states in our DFT code, 3 runs (268 atoms): 16 to 18 s each on one H100.", "r²SCAN+rVV10 single point with a search for lower states in our DFT code, 2 runs (265 to 266 atoms): 204 to 431 s each on 16 vCPUs (AMD EPYC, Intel Xeon).", "LC-ωPBE single point with a search for lower states in our DFT code, 3 runs (268 atoms): 89 to 97 s each on one H100.", "LC-ωPBE single point with a search for lower states in our DFT code, 2 runs (265 to 266 atoms): 81 to 87 s each on one H200.", "r²SCAN displacements of hydrogen in our DFT code, 3 runs (268 atoms): 595 to 808 s each on 16 vCPUs (Intel Xeon 6975P-C)."]}